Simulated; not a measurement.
{"formula": "C9H14Cl3HgN", "space_group": "Ama2", "property": "electric field gradients and quadrupole couplings", "method": {"name": "r²SCAN+rVV10", "program": "dft", "known_error": "These runs use's own PAW data, which differ from the ground state's."}, "notes": ["The gradients are for atoms at rest. Vzz is the tensor's principal value of largest size. A coupling is the size of eQVzz/h, for the isotope's tabulated quadrupole moment Q (Stone, IAEA, INDC(NDS)-0833, 2021). A site's number counts its element's sites in the structure's order.", "Spin–orbit coupling is left out, which can move the gradients at and beside Hg. In our tests it moved some heavy elements' by next to nothing, and Bi's in Bi₂Se₃ by over half.", "We haven't compared a gradient at Hg with measurement, so the known error doesn't cover it.", "Our tests had no ²H, and no ¹⁴N in a molecule. Where water or a CH₃, NH₃ or NH₄ group turns, a measured coupling is an average, and can be far smaller.", "The remaining notes are on the crystal's structure and ground state.", "The gap in r²SCAN+rVV10 is typically 20 to 30% too narrow, by our tests."], "caution": "Some of these results are doubtful; see the notes after them.", "values": {"sites": {"N": {"Vzz_1e21_V_per_m2": -0.61, "asymmetry": 0.82, "isotope": "14N", "quadrupole_coupling_size_MHz": 0.303, "highest_NQR_line_MHz": 0.289}, "H1": {"Vzz_1e21_V_per_m2": 2.67, "asymmetry": 0.08, "isotope": "2H", "quadrupole_coupling_size_MHz": 0.184, "highest_NQR_line_MHz": 0.142}, "H2": {"Vzz_1e21_V_per_m2": 2.75, "asymmetry": 0.06, "isotope": "2H", "quadrupole_coupling_size_MHz": 0.19, "highest_NQR_line_MHz": 0.146}, "H3": {"Vzz_1e21_V_per_m2": 2.71, "asymmetry": 0.09, "isotope": "2H", "quadrupole_coupling_size_MHz": 0.187, "highest_NQR_line_MHz": 0.145}, "H4": {"Vzz_1e21_V_per_m2": 2.68, "asymmetry": 0.09, "isotope": "2H", "quadrupole_coupling_size_MHz": 0.185, "highest_NQR_line_MHz": 0.143}, "H5": {"Vzz_1e21_V_per_m2": 2.73, "asymmetry": 0.07, "isotope": "2H", "quadrupole_coupling_size_MHz": 0.189, "highest_NQR_line_MHz": 0.145}, "H6": {"Vzz_1e21_V_per_m2": 2.8, "asymmetry": 0.06, "isotope": "2H", "quadrupole_coupling_size_MHz": 0.193, "highest_NQR_line_MHz": 0.148}, "H7": {"Vzz_1e21_V_per_m2": 2.59, "asymmetry": 0.09, "isotope": "2H", "quadrupole_coupling_size_MHz": 0.179, "highest_NQR_line_MHz": 0.138}, "H8": {"Vzz_1e21_V_per_m2": 2.63, "asymmetry": 0.08, "isotope": "2H", "quadrupole_coupling_size_MHz": 0.182, "highest_NQR_line_MHz": 0.14}, "H9": {"Vzz_1e21_V_per_m2": 2.57, "asymmetry": 0.1, "isotope": "2H", "quadrupole_coupling_size_MHz": 0.178, "highest_NQR_line_MHz": 0.138}, "H10": {"Vzz_1e21_V_per_m2": 2.59, "asymmetry": 0.07, "isotope": "2H", "quadrupole_coupling_size_MHz": 0.179, "highest_NQR_line_MHz": 0.138}, "Hg": {"Vzz_1e21_V_per_m2": -24.9, "asymmetry": 0.66, "Vzz_axis": "at 18° to its shortest bond (to Cl)", "isotope": "201Hg", "quadrupole_coupling_size_MHz": 233, "highest_NQR_line_MHz": 125}, "C1": {"Vzz_1e21_V_per_m2": 3.64, "asymmetry": 0.02}, "C2": {"Vzz_1e21_V_per_m2": 2.8, "asymmetry": 0.27}, "C3": {"Vzz_1e21_V_per_m2": 3.25, "asymmetry": 0.15}, "C4": {"Vzz_1e21_V_per_m2": -3.29, "asymmetry": 0.74}, "C5": {"Vzz_1e21_V_per_m2": 3.0, "asymmetry": 0.27}, "C6": {"Vzz_1e21_V_per_m2": 4.35, "asymmetry": 0.06}, "C7": {"Vzz_1e21_V_per_m2": 3.35, "asymmetry": 0.11}, "C8": {"Vzz_1e21_V_per_m2": 4.36, "asymmetry": 0.02}, "Cl1": {"Vzz_1e21_V_per_m2": -10.1, "asymmetry": 0.21, "isotope": "35Cl", "quadrupole_coupling_size_MHz": 19.9, "highest_NQR_line_MHz": 10.0}, "Cl2": {"Vzz_1e21_V_per_m2": 18.2, "asymmetry": 0.01, "isotope": "35Cl", "quadrupole_coupling_size_MHz": 36.0, "highest_NQR_line_MHz": 18.0}, "Cl3": {"Vzz_1e21_V_per_m2": 17.5, "asymmetry": 0.05, "isotope": "35Cl", "quadrupole_coupling_size_MHz": 34.6, "highest_NQR_line_MHz": 17.3}}}, "structure": {"cell": {"a": 7.204, "b": 14.358, "c": 12.369}, "sites": [["N", "4b", 0.25, 0.1924, -0.0015], ["H", "4b", 0.25, 0.006, -0.001], ["H", "4b", 0.25, 0.1367, 0.3692], ["H", "4b", 0.25, 0.2432, 0.2133], ["H", "4b", 0.25, 0.3322, 0.9508], ["H", "4b", 0.25, 0.4017, 0.6563], ["H", "4b", 0.25, 0.4672, 0.8422], ["H", "8c", 0.0412, 0.3126, 0.4817], ["H", "8c", 0.0812, 0.1003, 0.9067], ["H", "8c", 0.0836, 0.2176, 0.8609], ["H", "8c", 0.1253, 0.3101, 0.072], ["Hg", "4b", 0.25, 0.0557, 0.6564], ["C", "4b", 0.25, 0.0128, 0.2726], ["C", "4b", 0.25, 0.0354, 0.0798], ["C", "4b", 0.25, 0.1085, 0.2878], ["C", "4b", 0.25, 0.1311, 0.0963], ["C", "4b", 0.25, 0.1688, 0.1996], ["C", "4b", 0.25, 0.2937, 0.0264], ["C", "4b", 0.25, 0.4764, 0.6686], ["C", "8c", 0.0799, 0.1727, 0.9319], ["Cl", "4a", 0, 0, 0.5167], ["Cl", "4b", 0.25, 0.2238, 0.6495], ["Cl", "4b", 0.25, 0.4323, 0.2902]], "relaxed_in": "r²SCAN+rVV10", "starting_structure": "a measured one from the Crystallography Open Database"}, "ground_state": {"method": "r²SCAN+rVV10", "program": "dft", "energy_above_hull_meV_per_atom": 135, "magnetic_order": "none"}, "notes_on_the_results": {"notes": ["Where the asymmetry is near 1, Vzz's sign and axis say little.", "The remaining notes are on the crystal's structure and ground state.", "Its volume ends 5% smaller than in the measured structure from which it began. The calculation leaves out thermal and zero-point expansion."]}, "run_times": {"this_property": ["r²SCAN+rVV10 single point with electric field gradients (56 atoms, 75 k-points): 1.8 min on 4 vCPUs (Intel Xeon)."]}}